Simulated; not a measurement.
{"formula": "Sc10Si3Sb3", "space_group": "P-62m", "property": "Bader charges", "method": {"name": "r²SCAN, with Bader's analysis of the density", "program": "our DFT code", "known_error": "In our tests on over 100 crystals, our DFT code's and VASP's mean charges of an element differed by 0.01 e in the median, and by about 0.3 e at most, in perchlorates, where our DFT code's match a calculation with all the electrons."}, "notes": ["Sites are numbered by element in the order of the structure's list, and are given only where an element's atoms differ by 0.05 e or more.", "A Bader charge is not an oxidation state: in a salt it's usually smaller, and in an alloy it also counts how the atoms share the space.", "Our own script averages the atoms' charges, and gives any maximum of the density on a bond between two like atoms of a non-metal or metalloid to those atoms.", "Electrons between the atoms, as in an electride, count as an atom's unless the density has a maximum there.", "The values leave out spin–orbit coupling."], "structure": {"cell": {"a": 8.153, "c": 5.9}, "sites": [["Sc", "3f", 0.2444, 0, 0], ["Sc", "3g", 0.759, 0, 0.5], ["Sc", "4h", "1/3", "2/3", 0.237], ["Si", "3f", 0.6129, 0, 0], ["Sb", "3g", 0.3952, 0, 0.5]], "relaxed_in": "r²SCAN", "starting_structure": "a calculated one, made by putting other elements into a structure from the Materials Project or the Crystallography Open Database and relaxing it with the learned potential PET-OMat"}, "values": {"mean_charges_e": {"Sc": 1.3, "Si": -2.3, "Sb": -2.05}, "charges_of_unlike_sites_e": {"Sc1": 1.37, "Sc2": 1.16, "Sc3": 1.37}, "mean_basin_volumes_Å3": {"Sc": 13.8, "Si": 32.1, "Sb": 35.1}}, "ground_state": {"method": "r²SCAN", "program": "our DFT code", "energy_above_hull_meV_per_atom": 24, "magnetic_order": "none"}, "run_times": {"this_property": ["Our DFT code, r²SCAN single point with Bader charges (16 atoms, 324 k-points): 59 s on 4 vCPUs (Intel Xeon)."]}}